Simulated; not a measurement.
{"formula": "Ag2P2O7", "space_group": "C2/m", "property": "electronic permittivity and Born charges", "method": {"name": "HSE06 perturbation theory, with the ions held, on the structure from r²SCAN, in its magnetic order", "program": "dft", "known_error": "In our tests of HSE06 on 15 magnetic insulators, beside four in which it gave no value or didn't finish, the electronic permittivity was typically 6% from the measured one, and no crystal's mean error was much over 10%, except in two compounds of Eu, whose values were 20 and 51% too high, but no tested crystal had a moment on a 4d or 5d metal."}, "notes": ["The indices and the reflectance, at normal incidence, hold well below the gap and above the vibrations, and the polarisability is by Clausius and Mossotti's relation. A single permittivity is a mean over directions, and the single index and the reflectance follow from the mean electronic permittivity. The principal indices are listed lowest first, and the birefringence is their spread.", "Tensors have x along a and y in the plane of a and b, and a Born tensor is that of the atom at its site's listed position, with a row for each direction of the field. An element's sites are numbered in the structure's order.", "The structure's stability wasn't tested in HSE06.", "The remaining notes are on the crystal's structure and ground state.", "r²SCAN can choose the wrong magnetic order, or give one to a crystal that really has none."], "caution": "Some of these results are doubtful; see the notes after them.", "structure": {"cell": {"a": 7.205, "b": 8.866, "c": 4.581, "beta": 107.92}, "sites": [["Ag", "4g", 0, 0.3053, 0], ["P", "4i", 0.1974, 0, 0.4163], ["O", "2c", 0, 0, 0.5], ["O", "4i", 0.3638, 0, 0.7247], ["O", "8j", 0.207, 0.1434, 0.2424]], "relaxed_in": "r²SCAN", "starting_structure": "a calculated one, made by putting other elements into a structure from the Materials Project or the Crystallography Open Database and relaxing it with the learned potential PET-OMat"}, "values": {"electronic_permittivity": 4.56, "refractive_index": 2.14, "principal_refractive_indices": [1.667, 2.194, 2.467], "birefringence": 0.8, "reflectance_below_the_gap": 0.131, "electronic_polarisability_Å3_per_formula_unit": 18.0, "electronic_permittivity_tensor": [[3.29, 0, 0.88], [0, 6.09, 0], [0.88, 0, 4.3]], "born_charges_e": [{"site": "Ag", "mean": 2.5, "tensor": [[1.97, 0, 0.37], [0, 3.46, 0], [0.48, 0, 2.07]]}, {"site": "P", "mean": 4.56, "tensor": [[3.84, 0, 0.77], [0, 4.9, 0], [-0.16, 0, 4.96]]}, {"site": "O1", "mean": -2.11, "tensor": [[-3.82, 0, 0.63], [0, -1.15, 0], [0.79, 0, -1.36]]}, {"site": "O2", "mean": -2.02, "tensor": [[-1.45, 0, -1.05], [0, -1.86, 0], [-0.92, 0, -2.73]]}, {"site": "O3", "mean": -2.0, "tensor": [[-1.22, 0.25, -0.2], [0.07, -2.96, 1.2], [0.1, 1.16, -1.81]]}]}, "ground_state": {"method": "r²SCAN", "program": "dft", "energy_above_hull_meV_per_atom": 9, "magnetic_order": "antiferromagnetic"}, "notes_on_the_results": {"notes": ["Where the gap without exact exchange is narrow or closed, as it is here, HSE06's electronic permittivity can be far off.", "The remaining notes are on the crystal's structure and ground state.", "The crystal lies 9 meV per atom above another structure of this formula, one built by analogy with a form of Pd₂P₂O₇, in space group C2/c.", "Without a U, the gap in r²SCAN of a compound with moments on an open d shell can be several times too narrow."]}, "run_times": {"this_property": ["HSE06 single point (22 atoms, 36 k-points, spin-polarised): 72 s on 16 vCPUs (Intel Xeon).", "HSE06 DFPT permittivity and Born charges with their ground state (22 atoms, 36 k-points, further k-points of its own for the field's response, spin-polarised): 19 min on 32 vCPUs (Intel Xeon).", "Together these used 11 vCPU-hours."]}}